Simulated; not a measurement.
{"formula": "Ni7(PO4)6", "space_group": "P-1", "property": "relaxed structure and formation energy", "method": {"name": "r²SCAN+U (U = 2.4 eV on Ni)", "program": "dft", "known_error": "On oxides and halides with a U in our tests, it missed measured formation enthalpies by 0.03 eV per atom and volumes by 1% on average. Its competing phases and elements may have used any of our builds. Put on one zero, their energies agreed within 0.13 meV per atom in nine of ten, but about one magnetic run in fifty ended in another state."}, "notes": ["A learned potential took the relaxation's first steps, and DFT finished it. No distortion of lower symmetry was looked for, except any that an order of spins or orbitals brings, so the crystal may be unstable against one.", "The hull is built from a list of measured and predicted phases of these elements, in the same method. Most of those were relaxed by a learned potential and then loosely by DFT, which in a few left the potential's cell as it was.", "The energies of the metals with a U, and of O₂, F₂ and Cl₂, each have a shift that is fitted to measured formation enthalpies.", "The states at the Fermi level are averaged over about 0.1 eV.", "A label such as Ni1 counts that element's sites, in the structure's order.", "The formation energy is relative to Ni's fitted energy, black P (measured enthalpies usually start from red P or else from white P, which lies higher) and O₂'s fitted energy.", "r²SCAN+U can choose the wrong magnetic order, or give one to a crystal that really has none."], "caution": "Some of these results are doubtful; see the notes after them.", "values": {"formation_energy_eV_per_atom": -1.864, "energy_above_hull_meV_per_atom": 86, "band_gap_eV": 0.0, "states_at_fermi_level_per_eV_per_atom": 0.26, "unenhanced_sommerfeld_coefficient_mJ_per_K2_per_mol_of_atoms": 0.6, "density_g_per_cm3": 4.14, "volume_Å3_per_atom": 10.64, "magnetic_order": "ferromagnetic", "kind_of_order_is_decided_in_this_method": false, "net_moment_μB_per_formula_unit": 10.0, "dimensions_of_bonding": 3, "is_polar": false, "nearest_neighbours_Å": {"P–O": 1.5, "Ni–O": 1.92}, "neighbours": {"Ni1": "6 O (2 at 2.00, 2 at 2.10 and 2 at 2.20 Å) [NiO₆ octahedron, uneven bonds, angles 83 to 97°]", "Ni2 and Ni4": "6 O at 1.92 to 2.14 Å [NiO₆ octahedron, uneven bonds, angles 77 to 106°]", "Ni3": "5 O (1 at 1.97, 3 at 2.00 and 1 at 2.07 Å)", "P1, P2 and P3": "4 O at 1.50 to 1.56 Å", "O1, O2, O4, O6, O8, O9, O10 and O11": "1 P at 1.54 to 1.56 Å and 2 Ni at 1.97 to 2.20 Å", "O3, O5, O7 and O12": "1 P at 1.50 to 1.53 Å and 1 Ni at 1.92 to 2.00 Å (P–O–Ni 142 to 154°)"}, "shortest_distances_of_other_pairs_Å": {"Ni–Ni": 3.0}, "lowest_mixture_of_other_formulas": [{"formula": "Ni2P2O7", "space_group": "P2_1/c", "share_of_atoms": 0.595, "formation_energy_eV_per_atom": -2.1, "structure_is_from": "the Materials Project"}, {"formula": "Ni3(PO4)2", "space_group": "P2_1/c", "share_of_atoms": 0.351, "formation_energy_eV_per_atom": -1.996, "structure_is_from": "the Materials Project"}, {"formula": "O2", "share_of_atoms": 0.054}], "energy_above_that_mixture_meV_per_atom": 86}, "structure": {"cell": {"a": 6.25, "b": 7.846, "c": 9.171, "alpha": 104.92, "beta": 108.49, "gamma": 100.94}, "sites": [["Ni", "1a", 0, 0, 0], ["Ni", "2i", 0.0484, 0.7148, 0.5176], ["Ni", "2i", 0.2639, 0.8042, 0.2734], ["Ni", "2i", 0.3842, 0.4564, 0.1119], ["P", "2i", 0.0941, 0.5933, 0.8351], ["P", "2i", 0.2316, 0.1355, 0.7737], ["P", "2i", 0.4003, 0.237, 0.3756], ["O", "2i", 0.0145, 0.1802, 0.6675], ["O", "2i", 0.0672, 0.5515, 0.6556], ["O", "2i", 0.1202, 0.7882, 0.9283], ["O", "2i", 0.1245, 0.5361, 0.1612], ["O", "2i", 0.2109, 0.9329, 0.7109], ["O", "2i", 0.2324, 0.1842, 0.9492], ["O", "2i", 0.2572, 0.2825, 0.4799], ["O", "2i", 0.2735, 0.0462, 0.2386], ["O", "2i", 0.3116, 0.5331, 0.9168], ["O", "2i", 0.367, 0.7656, 0.4972], ["O", "2i", 0.4597, 0.2511, 0.7722], ["O", "2i", 0.458, 0.3808, 0.3007]], "relaxed_in": "r²SCAN+U (U = 2.4 eV on Ni)", "before_relaxation": {"source": "a calculated one from the Materials Project", "space_group": "P-1", "cell": {"a": 6.366, "b": 7.948, "c": 9.374, "alpha": 104.91, "beta": 108.11, "gamma": 101.16}, "sites": [["Ni", "1a", 0, 0, 0], ["Ni", "2i", 0.0449, 0.7137, 0.5186], ["Ni", "2i", 0.2702, 0.799, 0.2821], ["Ni", "2i", 0.385, 0.4566, 0.1102], ["P", "2i", 0.0941, 0.596, 0.8337], ["P", "2i", 0.228, 0.1425, 0.771], ["P", "2i", 0.4031, 0.2327, 0.3736], ["O", "2i", 0.0166, 0.1872, 0.6663], ["O", "2i", 0.0701, 0.5543, 0.6572], ["O", "2i", 0.1155, 0.7918, 0.9202], ["O", "2i", 0.123, 0.5321, 0.1629], ["O", "2i", 0.209, 0.9407, 0.7068], ["O", "2i", 0.2245, 0.1866, 0.9424], ["O", "2i", 0.2596, 0.2852, 0.4729], ["O", "2i", 0.2762, 0.0393, 0.2431], ["O", "2i", 0.3102, 0.5418, 0.9176], ["O", "2i", 0.3681, 0.767, 0.5011], ["O", "2i", 0.4557, 0.2567, 0.7706], ["O", "2i", 0.4581, 0.3671, 0.2918]]}}, "notes_on_the_results": {"notes": ["Through its 5 to 6 O, each Ni shares edges with 0 to 2 Ni, and corners with 0 to 4 Ni (Ni–O–Ni 109 to 118°) and 5 to 6 P. Through their 4 O, P1 and P2 each share corners with 7 Ni. Through its 4 O, P3 shares corners with 6 Ni.", "No other structure of this formula was found to lie lower.", "The magnetic order is undecided, since the lowest states are too close to rank with confidence.", "Occupations of the d shells' natural orbitals, out of 1 for each spin, with U = 2.4 eV on Ni: Ni1, majority 1.00 × 2, 0.99 × 2, 0.97 and minority 1.00 × 3, 0.13, 0.10; Ni2, majority 1.00 × 2, 0.99, 0.96, 0.89 and minority 1.00 × 3, 0.16, 0.15; Ni3, majority 1.00 × 2, 0.99 × 2, 0.94 and minority 1.00 × 2, 0.99, 0.16, 0.09; Ni4, majority 1.00, 0.99 × 2, 0.96, 0.90 and minority 1.00 × 3, 0.16, 0.13.", "The electrons with a U may settle in several states, and this is the lowest that a search found in this cell.", "Its Fermi level lies about 0.6 eV below a gap of about 2.5 eV, with 4 holes between them for every 37 atoms.", "The crystal comes out as a metal with its U, which suits insulators: a U favours moments, and an order of charges or orbitals that would open a gap can be missed."]}, "run_times": {"relaxation_and_ground_state": ["The learned potential PET-OMat, first guess at the structure, which DFT may not use (37 atoms): 12 s on 4 vCPUs (Intel Xeon).", "r²SCAN+U single point, 4 runs (37 atoms, spin-polarised): from 21 s (12 k-points, light settings) to 1.9 min (36 k-points) on 4 vCPUs (Intel Xeon), summing to 3.9 min.", "r²SCAN+U single point, 2 runs (37 atoms, spin-polarised): 2.2 min (240 k-points) and 7.9 min (288 k-points) on 16 vCPUs.", "r²SCAN+U search for the lowest filling of the orbitals, 2 runs (37 atoms, 8 k-points, spin-polarised, light settings): 61 s to 3.6 min each on 4 vCPUs.", "r²SCAN+U relaxation (37 atoms, 96 k-points, spin-polarised, 11 steps): 17 s on one H100 GPU.", "r²SCAN+U single point, 61 runs: from 16 s (37 atoms, 84 k-points, light settings) to 4.6 min (37 atoms, 288 k-points, spin-polarised) on 16 vCPUs, summing to 73 min.", "r²SCAN+U relaxation, 5 runs (spin-polarised): from 2.7 min (74 atoms, 56 k-points, 7 steps) to 3.7 min (37 atoms, 96 k-points, 7 steps) on 16 vCPUs (AMD EPYC), summing to 15 min.", "r²SCAN+U single point with band energies (37 atoms, 288 k-points, bands at 179 k-points, spin-polarised): 9 s on one H100 GPU.", "r²SCAN+U single point with band energies, 2 runs (37 atoms, 288 k-points, spin-polarised): 2.5 min (bands at 76 k-points) and 3.7 min (bands at 178 k-points) on 16 vCPUs.", "Together these used 28 vCPU-hours and 25 s of an H100."]}}